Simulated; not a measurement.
{"formula": "CsPdRu2O8", "space_group": "C2/m", "property": "effective masses", "method": {"name": "r²SCAN without spin–orbit coupling or phonons, as the bare bands' conductivity masses, averaged over each edge's carriers at 300 K", "program": "The DFT code and BoltzTraP2 26.3.1", "known_error": "Our tests don't cover masses that fail their checks, or that are from a gap under 0.1 eV."}, "notes": ["Carrier masses, by BoltzTraP2 on the DFT code's bands in r²SCAN without spin–orbit coupling, whose gap is 0.09 eV. They are averaged over the carriers in all of a band edge's valleys at 300 K, with one relaxation time. The figures in these notes are only a guide, and aren't given as values.", "Values are capped at 50 mₑ. A heavier mass is only rough, and the interpolation's noise can make it far too light.", "The remaining notes are on the crystal's structure and ground state.", "r²SCAN can choose the wrong magnetic order, or give one to a crystal that really has none."], "caution": "Some of these results are doubtful; see the notes after them.", "structure": {"cell": {"a": 8.215, "b": 5.928, "c": 8.523, "beta": 102.54}, "sites": [["Cs", "2a", 0, 0, 0], ["Pd", "2c", 0, 0, 0.5], ["Ru", "4i", 0.4078, 0, 0.696], ["O", "4i", 0.247, 0, 0.516], ["O", "4i", 0.3265, 0, 0.8664], ["O", "8j", 0.0236, 0.254, 0.6821]], "relaxed_in": "r²SCAN", "starting_structure": "a calculated one from the Alexandria database"}, "values": {"electron_mass_mₑ": null, "hole_mass_mₑ": null}, "ground_state": {"method": "r²SCAN", "program": "dft", "energy_above_hull_meV_per_atom": 87, "magnetic_order": "antiferromagnetic"}, "notes_on_the_results": {"notes": ["Electrons: 0.88 mₑ along a, 1.85 along b and 92 normal to the ab plane, with a harmonic mean of 1.78. Their density-of-states mass, with all bands and valleys, is 3.03 mₑ. At the edge's own wavevector, the next band of its spin lies 0.47 eV higher. Among the states within 0.1 eV of the edge, that vertical distance falls to about 0.24 eV.", "Holes: 1.17 mₑ along a, 1.38 along b and 84 normal to the ab plane, with a harmonic mean of 1.89. Their density-of-states mass, with all bands and valleys, is 5.14 mₑ. At the edge's own wavevector, the next band of its spin lies 0.52 eV lower. Among the states within 0.1 eV of the edge, that vertical distance falls to about 0.16 eV.", "The magnetic cell is twice as large as the crystal's primitive cell. That folds the bands, so the next band can be the same one, brought from another wavevector.", "With a gap under 0.1 eV the masses are unsure, since a slight error in the levels could close it, or change a light mass greatly.", "The remaining notes are on the crystal's structure and ground state.", "Without a U, the gap in r²SCAN of a compound with moments on an open d shell can be several times too narrow.", "The ground state leaves out spin–orbit coupling, which is strong on Ru, and can change or remove the moments, and with them the order and any gap."]}, "run_times": {"this_property": ["r²SCAN single point with band energies, 7 runs (24 atoms, 100 k-points, spin-polarised): from 8 s (bands at 1 k-point) to 2.4 min (bands at 320 k-points) on 16 vCPUs, summing to 8.0 min.", "BoltzTraP2, band interpolation and Boltzmann transport (24 atoms, 12 bands, 576 irreducible k-points): 23 s on 4 vCPUs (AMD EPYC).", "Together these used 2.2 vCPU-hours."]}}